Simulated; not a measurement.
{"formula": "Y3ScP4", "space_group": "P2/c", "property": "orbital make-up of the electronic states", "method": {"name": "r²SCAN, with Löwdin's projections of the states", "program": "our DFT code", "known_error": "In our tests on 61 crystals, our DFT code and VASP agreed within 0.05 eV on a centre and 1 point on a share nine times in ten, but another choice of orbitals often changes a share by 10 to 60% of itself, and typically moves a centre by 0.1 eV, or by 0.3 for an early metal's d and 0.7 for a metal's p."}, "notes": ["Our DFT code projects the states on free atoms' orbitals, made orthogonal by Löwdin's method, and our own script averages over energy, so counts and shares are approximate.", "A shell's centre is the mean energy of the middle 80% of its filled states, over all its element's atoms, and its marks are the means around their 10% and 90% points. Its count includes its share of the bonds, so a formally empty shell has one too.", "Energies are from the Fermi level, and states are counted down to −17 eV. A shell may have gaps between its marks, so its centre is a mean and needn't be a level. Weight in a distant band can pull a mark far out, and the centre too.", "Densities of states are of both spins, and are converged to about 5%, except beside narrow peaks and in dips. Those at the Fermi level are averaged over about 0.1 eV, so beside a steep edge they take in its tail.", "The rest of the states lies in shells that aren't named, such as most elements' outer s, or in no orbital, as between the atoms. Most metals' empty p shells aren't projected on, so their neighbours' counts and shares take in part of that weight.", "The d shells of Y and Sc are wide enough to take in part of the neighbours' states, so their weight in the filled states and at the Fermi level can be too high."], "values": {"filled_shells": {"Y 4d": {"electrons_per_atom": 2.0, "centre_eV": null, "lower_mark_eV": null, "upper_mark_eV": -1.3}, "Sc 3d": {"electrons_per_atom": 1.7, "centre_eV": null, "lower_mark_eV": null, "upper_mark_eV": -1.2}, "P 3p": {"electrons_per_atom": 4.0, "centre_eV": -2.28, "lower_mark_eV": -3.6, "upper_mark_eV": -1.1}}, "states_at_the_fermi_level_per_eV_per_atom": 0.08, "mean_states_per_eV_per_atom_in_ranges_from_the_fermi_level": {"−1.5 to 0 eV": 0.36, "−0.3 to 0 eV": 0.071, "0 to 0.3 eV": 0.081, "0 to 1.5 eV": 0.18}, "shares_at_the_fermi_level_percent": {"P 3p": 46, "Y 4d": 39, "Sc 3d": 12, "the rest": 3}, "states_at_the_fermi_level_per_eV_per_atom_of_its_element": {"Y 4d": 0.083, "Sc 3d": 0.078, "P 3p": 0.073}}, "structure": {"cell": {"a": 6.853, "b": 7.919, "c": 6.859, "beta": 109.47}, "sites": [["Y", "2e", 0, 0.1238, 0.25], ["Y", "2e", 0, 0.6268, 0.25], ["Y", "2f", 0.5, 0.3735, 0.25], ["Sc", "2f", 0.5, 0.8765, 0.25], ["P", "4g", 0.2543, 0.3696, 0.5054], ["P", "4g", 0.2606, 0.1193, 0.9994]], "relaxed_in": "r²SCAN", "starting_structure": "a calculated one from the Alexandria database"}, "ground_state": {"method": "r²SCAN", "program": "our DFT code", "energy_above_hull_meV_per_atom": 22, "magnetic_order": "none"}, "notes_on_the_results": {"notes": ["Part of Y 4d lies far down, among the s bands, which pull its lower mark down to −9.2 eV, and can pull its centre too, which comes out at −2.99 eV, so neither is given as a value.", "Part of Sc 3d lies far down, among the s bands, which pull its lower mark down to −6.8 eV, and can pull its centre too, which comes out at −2.25 eV, so neither is given as a value.", "Within 1.5 eV of the Fermi level the density of states, per eV and atom and averaged over about 0.1 eV, is highest (0.89) at the lower end of that range. Within 1.5 eV of the Fermi level it is lowest (0.067) at −0.05 eV."]}, "run_times": {"this_property": ["Our DFT code, r²SCAN single point with density of states (16 atoms, 180 k-points, 900-point k-mesh for the density of states): 46 s on 16 vCPUs (AMD EPYC)."]}}